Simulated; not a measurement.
{"formula": "Sr6AsP2", "space_group": "Pnnm", "property": "orbital make-up of the electronic states", "method": {"name": "r²SCAN+rVV10, with Löwdin's projections of the states", "program": "our DFT code", "known_error": "In our tests on 61 crystals, our DFT code and VASP agreed within 0.05 eV on a centre and 1 point on a share nine times in ten, but another choice of orbitals often changes a share by 10 to 60% of itself, and typically moves a centre by 0.1 eV, or by 0.3 for an early metal's d and 0.7 for a metal's p."}, "notes": ["Our DFT code projects the states on free atoms' orbitals, made orthogonal by Löwdin's method, and our own script averages over energy, so counts and shares are approximate.", "A shell's centre is the mean energy of the middle 80% of its filled states, over all its element's atoms, and its marks are the means around their 10% and 90% points. Its count includes its share of the bonds, so a formally empty shell has one too.", "Energies are from the valence-band top, and states are counted down to −17 eV. A shell may have gaps between its marks, so its centre is a mean and needn't be a level. Weight in a distant band can pull a mark far out, and the centre too.", "The shares of the highest filled and the lowest empty state are means over any states that are degenerate with them. Those within 0.3 eV can differ, since a flatter band nearby can outweigh that state.", "The rest of the states lies in shells that aren't named, such as most elements' outer s, or in no orbital, as between the atoms. Most metals' empty p shells aren't projected on, so their neighbours' counts and shares take in part of that weight.", "The empty d shell of Sr is projected on for the shares, and not for the counts.", "The d shell of Sr is wide enough to take in part of the neighbours' states, so its weight in the filled states can be too high.", "The remaining notes are on the crystal's structure and ground state.", "r²SCAN+rVV10 can choose the wrong magnetic order, or give one to a crystal that really has none."], "structure": {"cell": {"a": 7.23, "b": 7.672, "c": 12.767}, "sites": [["Sr", "4g", 0.2188, 0.3414, 0], ["Sr", "8h", 0.2476, 0.8205, 0.1636], ["As", "2a", 0, 0, 0], ["P", "4f", 0, 0.5, 0.1826]], "relaxed_in": "r²SCAN+rVV10", "starting_structure": "a calculated one from the Alexandria database"}, "values": {"filled_shells": {"As 4s": {"electrons_per_atom": 1.8, "centre_eV": -10.31, "lower_mark_eV": -10.3, "upper_mark_eV": -9.4}, "As 4p": {"electrons_per_atom": 5.0, "centre_eV": -2.19, "lower_mark_eV": -3.0, "upper_mark_eV": -1.6}, "P 3p": {"electrons_per_atom": 5.0, "centre_eV": -2.26, "lower_mark_eV": -3.0, "upper_mark_eV": -1.6}}, "shares_within_0.3_eV_of_the_valence_band_top_percent": {"Sr 4d": 70, "P 3p": 6, "As 4p": 3, "the rest": 22}, "shares_within_0.3_eV_of_the_conduction_band_bottom_percent": {"Sr 4d": 64, "P 3p": 5, "As 4p": 2, "the rest": 28}, "shares_of_the_highest_filled_state_percent": {"Sr 4d": 81, "P 3p": 4, "As 4p": 1, "the rest": 14}, "shares_of_the_lowest_empty_state_percent": {"Sr 4d": 63, "P 3p": 7, "As 4p": 2, "As 4s": 1, "the rest": 27}}, "ground_state": {"method": "r²SCAN+rVV10", "program": "our DFT code", "energy_above_hull_meV_per_atom": 70, "magnetic_order": "antiferromagnetic"}, "notes_on_the_results": {"notes": ["The remaining notes are on the crystal's structure and ground state.", "Each spin is spread over several atoms or lies between them. The spin density's absolute value adds up to 1.84 μB per formula unit, and the moments within atomic spheres, without their signs, to 0.14. The state that counts as parallel spins has a net moment of 1.00 μB per formula unit, though part of that state's own spin density is opposed, so that its absolute value adds up to 1.83.", "Another opposed order of its spins, which wasn't relaxed, may lie as low, and would have somewhat different moments and bands."]}, "run_times": {"this_property": ["Our DFT code, r²SCAN+rVV10 single point with density of states, with its SCF unconverged, 2 runs (36 atoms, 36 k-points, 200-point k-mesh for the density of states, spin-polarised): 39 to 60 min each on 16 vCPUs (Intel Xeon).", "Our DFT code, r²SCAN+rVV10 single point with density of states, 2 runs (36 atoms, 36 k-points, 200-point k-mesh for the density of states, spin-polarised): 19 to 43 min each on 32 vCPUs (Intel Xeon).", "Together these used 60 vCPU-hours.", "Of these, the runs added for the analysis of the shells (methods run: r²SCAN+rVV10) used 39 vCPU-hours.", "A calculation may also rest on runs that weren't added for it."]}}